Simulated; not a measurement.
{"material": "Li on Ga₂AsSb(110)", "family": "semiconductors under one contact", "design": {"semiconductor": "Ga2AsSb", "face": "(110)", "contact": "Li"}, "name": "Li on Ga₂AsSb(110)", "semiconductor": "Ga2AsSb", "semiconductor_face": "(110)", "contact": "Li", "contact_structure": "bcc", "contact_space_group": "Im-3m", "spin": "none, so any magnetic order is left out", "terminating_element": null, "segregated_element": null, "method": "Periodic cells of alternating semiconductor and contact, each with two interfaces and its own orientation of the contact, which takes the strain. The learned potential PET-MAD chose each cell's endings and arrangement. Our DFT code then relaxed all but the semiconductor's middle in r²SCAN (PAW, 480 eV). A barrier joins r²SCAN's Fermi level to the bulk's HSE06 band edges through the electrostatic potential in that middle, with spin–orbit coupling in the valence edge. It and the interface energy are means of the cell's two interfaces. The interface energy is against the bulk semiconductor and the strained contact, whose strain energy is the learned potential's, at the chemical potentials given, which are in the middle of any range that is left free, and against the pure element for any added atoms. That with no reservoir has each cell at the potentials that favour it least, of those that the two crystals allow with the difference between the two mixed elements held as given. A relaxation has settled once its forces are under 0.12 eV/Å and the next step promises under 0.03 eV, or once they are under 0.35 eV/Å and two steps have gained under 0.03 eV.", "check_against_measurements": {"summary": "The calculated electron barriers were compared with 84 published values, for cleanly laid metals and a few silicides on 16 semiconductors, and their difference between two semiconductors under one contact was 0.42 eV off (root mean square), or 0.38 eV without two partly finished cases. Diamond, SiC, GaN and ZnO were then set aside, as their barriers had been 0.6 to 1.2 eV off in separate checks of changing the contact, and on the other eleven it was 0.30 eV off, against 0.58 eV for predicting none, with barriers that were 0.16 eV too low on average, and nearly 0.4 eV on ZnS, ZnTe and CdTe. The difference between two contacts on one III–V crystal was worse than predicting none, and so was that between two nitrides or other such compounds on Si or Ge. On Ge, counting a later comparison, six of the seven contacts that were calculated under 0.35 eV measure 0.49 to 0.60. The ordered alloys, InAs, GaSb, AlSb, AlP, BP, BAs, BeTe, CdSe, the polar faces of CdS, compound contacts on any of these but Si and Ge, hole barriers, interface energies and the effect of changing the face are unchecked.", "properties": {"electron barrier": {"bar": "missed, with an error in a change of 0.42 eV, against a bar of 0.40 and 1.50 for predicting no change, once two partly finished cases are counted", "least_change_taken_as_resolved": "0.45 eV"}}, "failed": {"a barrier's change between two contacts on one III–V crystal": "an error in a change of 0.22 eV, against a bar of 0.40 and 0.17 for predicting no change", "a barrier's change between two nitrides or other such compounds on Si or Ge": "an error in a change of 0.36 eV, against a bar of 0.40 and 0.26 for predicting no change"}}, "notes": ["arsenic's chemical potential is against its layers as r²SCAN relaxed them, which lie much further apart than in grey arsenic", "every interface is clean and at 0 K; the search lets the outer 3 to 4 Å of each crystal mix, which for a reactive metal can take up most or all of the contact, as that may be only 11 Å thick", "the search is short and can miss the lowest arrangement, and the barriers have no image lowering or band bending", "the k-mesh is shifted to leave out the zone's centre, so states at a band's very edge aren't sampled; a negative barrier means that the Fermi level lies in the band, and its size is rough", "VASP supplied the band edges' small steps from the k-mesh to the true extrema, and the spin–orbit shift", "the two mixed elements' chemical potentials differ as the energies of formation of GaAs and GaSb do, or as nearly as the contact allows", "Ga₂AsSb is an ordered crystal, which stands for the alloy with equal parts", "a parent compound's calculated gap is 0.2 to 0.4 eV too narrow, so this crystal's is probably narrower than the real alloy's"], "caution": "Some of these results are doubtful; see the notes after them.", "electron_barrier_eV": -0.35, "hole_barrier_eV": 0.76, "hse06_band_gap_eV": 0.41, "interface_energy_J_per_m2": -2.83, "interface_energy_with_no_reservoir_J_per_m2": -2.67, "values_are": "means over the cells", "cells_without_a_result": 0, "barrier_standard_error_eV": 0.19, "barrier_standard_error_is": "from the difference between a cell's two interfaces", "chemical_potentials_against_the_elements_eV": {"Ga": -0.2, "As": -0.63, "Sb": -0.2, "Li": 0.0}, "cells": [{"contact_face": "(110)", "contact_strains_percent": [-1.9, -1.9], "area_angstrom2": 49.3, "formula": "As15Ga25Li37Sb15", "electron_barrier_eV": -0.44, "hole_barrier_eV": 0.85, "interface_energy_J_per_m2": -2.91, "rough_electron_barriers_at_the_semiconductors_upper_and_lower_faces_from_the_field_in_its_middle_eV": [-0.19, -0.68], "depth_of_the_deepest_atom_whose_bonding_differs_from_the_bulks_angstrom": 4.2, "k_mesh": [4, 4, 1], "largest_force_eV_per_angstrom": 0.075, "relaxation_settled": true, "thickest_mixed_layer_angstrom": 7.5, "contact_atoms": 37, "contact_atoms_over_3.6_angstrom_from_the_semiconductors": 0, "structure_from_the_learned_potential": {"lattice_angstrom": [[0.0, 5.905, 0.0], [-8.351, 0.0, 0.0], [1.927, -1.298, 40.19]], "species": ["Ga", "As", "Li", "Li", "Li", "Li", "Ga", "Li", "Li", "As", "Li", "As", "Li", "Li", "Li", "Li", "Sb", "Ga", "Sb", "Li", "As", "As", "Ga", "Li", "Ga", "Ga", "Ga", "Sb", "Sb", "As", "Ga", "As", "Ga", "Ga", "Sb", "Ga", "Sb", "As", "Ga", "As", "Ga", "Ga", "Sb", "Ga", "Sb", "As", "Ga", "As", "Ga", "Ga", "Sb", "Ga", "Sb", "As", "As", "Ga", "Ga", "Ga", "Sb", "Ga", "Li", "Sb", "Ga", "Li", "As", "Ga", "Li", "Li", "Li", "Li", "Sb", "As", "Li", "Li", "Li", "Li", "Li", "Li", "Sb", "Sb", "Li", "Li", "Li", "Li", "Li", "Li", "Li", "Li", "Li", "Li", "Li", "Li"], "cartesian_positions_angstrom": [[-6.132, 1.94, -16.679], [-1.544, 1.676, -17.045], [-3.842, 6.475, -16.532], [-8.106, 5.958, -16.216], [-3.282, 3.44, -16.372], [-1.902, 6.327, -14.642], [-5.736, 4.494, -16.663], [-0.001, 2.862, -15.421], [-2.193, 3.766, -13.501], [-4.158, 4.972, -14.49], [-6.322, 0.376, -14.311], [0.001, 4.866, -13.885], [-4.166, 1.763, -13.72], [-8.311, 3.235, -11.977], [-4.28, 5.48, -11.875], [-6.186, 3.523, -13.969], [-2.217, 1.624, -11.716], [-8.337, 6.096, -11.816], [-6.124, 1.677, -11.704], [-4.161, 1.24, -9.698], [-4.17, 4.566, -9.432], [-8.346, 4.596, -9.514], [-2.127, 3.224, -9.546], [-8.345, 1.466, -9.492], [-6.211, 3.229, -9.512], [-4.168, 5.772, -7.266], [-0.002, 5.802, -7.251], [-2.09, 1.539, -7.385], [-6.256, 1.53, -7.377], [-4.176, 4.429, -5.22], [-6.264, 3.055, -5.22], [-8.351, 4.429, -5.22], [-2.088, 3.055, -5.22], [-4.176, 5.803, -3.132], [-6.264, 1.476, -3.132], [-8.351, 5.803, -3.132], [-2.088, 1.476, -3.132], [-4.176, 4.429, -1.044], [-6.264, 3.055, -1.044], [-8.351, 4.429, -1.044], [-2.088, 3.055, -1.044], [-4.176, 5.803, 1.044], [-6.264, 1.476, 1.044], [-8.351, 5.803, 1.044], [-2.088, 1.476, 1.044], [-4.176, 4.429, 3.132], [-6.264, 3.055, 3.132], [-8.351, 4.429, 3.132], [-2.088, 3.055, 3.132], [-4.176, 5.803, 5.22], [-6.264, 1.476, 5.22], [-8.351, 5.803, 5.22], [-2.088, 1.476, 5.22], [-4.194, 4.442, 7.284], [-8.333, 4.439, 7.326], [-2.132, 3.071, 7.297], [-6.23, 3.022, 7.325], [-8.314, 5.914, 9.391], [-2.18, 1.41, 9.384], [-4.249, 5.585, 9.475], [-0.022, 3.078, 9.543], [-6.088, 1.626, 9.622], [-4.257, 3.904, 11.348], [-6.246, 5.602, 11.441], [-0.214, 4.589, 11.555], [-2.068, 2.901, 11.667], [-2.28, 6.026, 11.911], [-6.747, 2.937, 11.992], [-4.27, 2.015, 13.471], [-8.031, 5.97, 13.772], [-5.14, 4.87, 13.798], [-1.662, 1.758, 13.875], [-2.062, 4.336, 14.042], [-7.613, 3.179, 14.771], [-3.366, 0.458, 15.679], [-3.653, 3.418, 16.063], [-0.678, 1.678, 16.318], [-6.348, 4.997, 16.356], [-1.039, 4.742, 16.676], [-5.883, 1.917, 16.86], [-7.763, 3.322, 18.507], [-7.621, 6.27, 18.467], [-2.027, 6.098, 18.846], [-5.161, 3.355, 19.194], [-2.17, 3.247, 18.859], [-4.811, 0.475, 18.895], [-0.393, 4.542, 21.331], [-0.408, 1.513, 21.034], [-3.527, 4.833, 21.362], [-6.142, 5.522, 21.415], [-3.246, 1.81, 21.307], [-6.124, 2.212, 22.076]]}, "structure_relaxed_in_r2scan": {"lattice_angstrom": [[0.0, 5.905, 0.0], [-8.351, 0.0, 0.0], [1.979, -1.186, 40.158]], "species": ["Ga", "As", "Li", "Li", "Li", "Li", "Ga", "Li", "Li", "As", "Li", "As", "Li", "Li", "Li", "Li", "Sb", "Ga", "Sb", "Li", "As", "As", "Ga", "Li", "Ga", "Ga", "Ga", "Sb", "Sb", "As", "Ga", "As", "Ga", "Ga", "Sb", "Ga", "Sb", "As", "Ga", "As", "Ga", "Ga", "Sb", "Ga", "Sb", "As", "Ga", "As", "Ga", "Ga", "Sb", "Ga", "Sb", "As", "As", "Ga", "Ga", "Ga", "Sb", "Ga", "Li", "Sb", "Ga", "Li", "As", "Ga", "Li", "Li", "Li", "Li", "Sb", "As", "Li", "Li", "Li", "Li", "Li", "Li", "Sb", "Sb", "Li", "Li", "Li", "Li", "Li", "Li", "Li", "Li", "Li", "Li", "Li", "Li"], "cartesian_positions_angstrom": [[-6.014, 2.068, -16.393], [-1.543, 1.593, -17.064], [-3.932, 6.49, -16.62], [-7.937, 6.019, -16.303], [-3.312, 3.348, -16.394], [-1.916, 6.198, -14.863], [-5.68, 4.479, -16.782], [-0.079, 2.747, -15.357], [-2.224, 3.87, -13.476], [-4.175, 4.976, -14.554], [-6.306, 0.386, -14.336], [0.016, 4.864, -13.94], [-4.171, 1.815, -13.927], [-8.308, 3.25, -12.029], [-4.338, 5.45, -11.967], [-6.191, 3.554, -14.05], [-2.259, 1.648, -11.761], [-8.357, 6.112, -11.88], [-6.113, 1.7, -11.731], [-4.177, 1.219, -9.772], [-4.185, 4.568, -9.433], [-8.363, 4.595, -9.523], [-2.136, 3.216, -9.579], [-8.358, 1.433, -9.549], [-6.236, 3.222, -9.527], [-4.178, 5.776, -7.276], [-0.011, 5.786, -7.268], [-2.093, 1.537, -7.389], [-6.272, 1.528, -7.376], [-4.176, 4.429, -5.22], [-6.264, 3.055, -5.22], [-8.351, 4.429, -5.22], [-2.088, 3.055, -5.22], [-4.176, 5.803, -3.132], [-6.264, 1.476, -3.132], [-8.351, 5.803, -3.132], [-2.088, 1.476, -3.132], [-4.176, 4.429, -1.044], [-6.264, 3.055, -1.044], [-8.351, 4.429, -1.044], [-2.088, 3.055, -1.044], [-4.176, 5.803, 1.044], [-6.264, 1.476, 1.044], [-8.351, 5.803, 1.044], [-2.088, 1.476, 1.044], [-4.176, 4.429, 3.132], [-6.264, 3.055, 3.132], [-8.351, 4.429, 3.132], [-2.088, 3.055, 3.132], [-4.176, 5.803, 5.22], [-6.264, 1.476, 5.22], [-8.351, 5.803, 5.22], [-2.088, 1.476, 5.22], [-4.191, 4.463, 7.293], [-8.332, 4.42, 7.285], [-2.129, 3.082, 7.312], [-6.215, 3.021, 7.346], [-8.286, 5.905, 9.351], [-2.154, 1.423, 9.379], [-4.23, 5.605, 9.514], [-0.022, 3.091, 9.567], [-6.107, 1.626, 9.625], [-4.309, 3.865, 11.331], [-6.225, 5.622, 11.472], [-0.18, 4.61, 11.522], [-2.064, 2.958, 11.679], [-2.295, 6.011, 11.882], [-6.676, 2.989, 11.921], [-4.29, 1.997, 13.481], [-8.024, 5.996, 13.796], [-5.13, 4.891, 13.854], [-1.687, 1.76, 13.879], [-2.09, 4.369, 14.028], [-7.592, 3.202, 14.739], [-3.376, 0.444, 15.663], [-3.622, 3.395, 16.016], [-0.692, 1.706, 16.323], [-6.344, 5.011, 16.375], [-1.028, 4.751, 16.641], [-5.892, 1.933, 16.815], [-7.766, 3.322, 18.523], [-7.64, 6.287, 18.455], [-1.994, 6.067, 18.867], [-5.166, 3.353, 19.2], [-2.141, 3.236, 18.855], [-4.841, 0.547, 18.93], [-0.493, 4.562, 21.303], [-0.339, 1.516, 21.001], [-3.618, 4.953, 21.358], [-6.283, 5.502, 21.263], [-3.152, 1.892, 21.277], [-6.044, 2.2, 22.102]]}}, {"contact_face": "(110)", "contact_strains_percent": [4.0, 4.0], "area_angstrom2": 74.0, "formula": "As23Ga34Li49Sb18", "electron_barrier_eV": -0.15, "hole_barrier_eV": 0.56, "interface_energy_J_per_m2": -2.93, "rough_electron_barriers_at_the_semiconductors_upper_and_lower_faces_from_the_field_in_its_middle_eV": [-0.22, -0.08], "depth_of_the_deepest_atom_whose_bonding_differs_from_the_bulks_angstrom": 6.3, "k_mesh": [4, 4, 1], "largest_force_eV_per_angstrom": 0.041, "relaxation_settled": true, "thickest_mixed_layer_angstrom": 7.7, "contact_atoms": 49, "contact_atoms_over_3.6_angstrom_from_the_semiconductors": 0, "structure_from_the_learned_potential": {"lattice_angstrom": [[4.176, 5.905, 0.0], [-8.351, 5.905, 0.0], [-0.311, -2.704, 35.776]], "species": ["As", "As", "As", "Sb", "Li", "Li", "Li", "Li", "Li", "Li", "Li", "Ga", "Li", "Li", "Ga", "As", "Ga", "Li", "Li", "Li", "Sb", "Li", "Sb", "Li", "Li", "Ga", "As", "As", "As", "Li", "Ga", "Ga", "Ga", "Ga", "Sb", "Ga", "Sb", "Sb", "As", "Ga", "As", "Ga", "As", "Ga", "Ga", "Sb", "Ga", "Sb", "Ga", "Sb", "As", "Ga", "As", "Ga", "As", "Ga", "Ga", "Sb", "Ga", "Sb", "Ga", "Sb", "As", "Ga", "As", "Ga", "As", "Ga", "Ga", "Sb", "Ga", "Sb", "Ga", "Sb", "As", "As", "Li", "As", "Ga", "Ga", "Ga", "Li", "Ga", "Li", "Ga", "Li", "Li", "Li", "Sb", "Li", "Sb", "Sb", "As", "Li", "Li", "Li", "Ga", "Li", "Li", "Li", "Li", "Li", "Li", "Li", "Ga", "As", "As", "As", "Li", "Li", "Li", "Li", "Li", "Li", "Li", "Li", "Li", "Li", "Li", "Li", "Li", "Li", "Li", "Li"], "cartesian_positions_angstrom": [[0.64, 5.39, -17.577], [-3.238, 3.707, -16.466], [-8.279, 7.049, -16.29], [-3.36, 8.185, -16.805], [-1.521, 5.679, -16.092], [-4.08, 5.967, -15.201], [0.683, 3.878, -15.406], [-0.948, 8.722, -15.043], [-1.924, 1.768, -14.634], [-4.434, 10.582, -14.645], [-7.077, 7.271, -14.13], [-1.885, 10.814, -13.446], [-2.82, 4.188, -13.823], [0.298, 5.788, -13.068], [-2.048, 6.73, -13.592], [2.054, 3.831, -13.137], [-1.22, 8.712, -12.266], [-3.892, 8.56, -12.775], [-4.091, 11.46, -11.861], [-3.988, 5.562, -11.77], [1.512, 7.985, -11.904], [-0.103, 3.208, -11.69], [-6.16, 7.447, -11.583], [1.897, 5.375, -10.819], [-0.684, 6.838, -10.294], [-1.966, 9.255, -9.81], [-4.26, 10.406, -9.487], [-4.118, 4.74, -9.336], [-0.043, 4.486, -9.374], [-4.055, 7.448, -9.55], [-2.198, 3.18, -9.452], [-6.357, 8.946, -9.288], [-4.209, 11.661, -7.339], [-0.021, 5.822, -7.254], [-2.04, 7.516, -7.462], [-4.094, 5.867, -7.188], [2.071, 7.397, -7.384], [-6.285, 7.333, -7.255], [-4.176, 4.429, -5.22], [-2.088, 8.96, -5.22], [-4.176, 10.334, -5.22], [2.088, 3.055, -5.22], [0.0, 4.429, -5.22], [-2.088, 3.055, -5.22], [-4.176, 5.803, -3.132], [-2.088, 7.381, -3.132], [-4.176, 11.708, -3.132], [-6.264, 7.381, -3.132], [0.0, 5.803, -3.132], [2.088, 7.381, -3.132], [-4.176, 4.429, -1.044], [-2.088, 8.96, -1.044], [-4.176, 10.334, -1.044], [2.088, 3.055, -1.044], [0.0, 4.429, -1.044], [-2.088, 3.055, -1.044], [-4.176, 5.803, 1.044], [-2.088, 7.381, 1.044], [-4.176, 11.708, 1.044], [-6.264, 7.381, 1.044], [0.0, 5.803, 1.044], [2.088, 7.381, 1.044], [-4.176, 4.429, 3.132], [-2.088, 8.96, 3.132], [-4.176, 10.334, 3.132], [2.088, 3.055, 3.132], [0.0, 4.429, 3.132], [-2.088, 3.055, 3.132], [-4.176, 5.803, 5.22], [-2.088, 7.381, 5.22], [-4.176, 11.708, 5.22], [-6.264, 7.381, 5.22], [0.0, 5.803, 5.22], [2.088, 7.381, 5.22], [0.051, 4.192, 7.169], [-4.085, 4.69, 7.349], [0.095, 1.583, 7.248], [-4.122, 10.564, 7.439], [-2.257, 3.016, 7.462], [-1.664, 5.87, 7.844], [-2.04, 9.057, 7.426], [0.831, 5.442, 9.326], [-5.922, 8.708, 7.821], [-6.139, 5.966, 8.607], [-1.22, 7.73, 9.428], [3.582, 5.867, 9.944], [-3.668, 4.949, 9.984], [-1.189, 4.635, 11.767], [-2.678, 2.192, 10.021], [-3.644, 9.077, 9.826], [2.063, 3.835, 11.257], [-6.492, 5.163, 11.327], [-2.539, 6.847, 11.35], [-0.697, 8.612, 11.963], [-5.098, 7.359, 11.451], [0.275, 2.409, 13.064], [-4.662, 11.346, 12.757], [1.145, 5.526, 13.244], [-4.185, 5.274, 13.121], [-3.236, 8.856, 12.589], [-2.401, 2.556, 13.761], [-5.631, 9.239, 13.989], [-1.808, 6.792, 13.9], [-6.587, 5.912, 14.005], [3.313, 6.043, 15.094], [-0.572, 8.938, 14.862], [-0.76, 4.482, 14.452], [-4.525, 7.223, 14.912], [-4.237, 10.34, 17.006], [-3.04, 9.301, 15.002], [0.397, 6.639, 15.655], [1.17, 4.096, 16.099], [-7.115, 7.162, 16.296], [-5.261, 5.171, 16.253], [-2.956, 4.755, 15.499], [-1.089, 2.6, 16.146], [-2.669, 8.198, 19.604], [-2.996, 7.204, 16.871], [-0.992, 5.079, 18.196], [2.865, 2.257, 18.384], [-6.344, 5.294, 19.052], [0.09, 8.762, 17.612], [-1.203, 0.68, 18.103], [1.483, 4.629, 18.74]]}, "structure_relaxed_in_r2scan": {"lattice_angstrom": [[4.176, 5.905, 0.0], [-8.351, 5.905, 0.0], [-0.169, -2.667, 35.542]], "species": ["As", "As", "As", "Sb", "Li", "Li", "Li", "Li", "Li", "Li", "Li", "Ga", "Li", "Li", "Ga", "As", "Ga", "Li", "Li", "Li", "Sb", "Li", "Sb", "Li", "Li", "Ga", "As", "As", "As", "Li", "Ga", "Ga", "Ga", "Ga", "Sb", "Ga", "Sb", "Sb", "As", "Ga", "As", "Ga", "As", "Ga", "Ga", "Sb", "Ga", "Sb", "Ga", "Sb", "As", "Ga", "As", "Ga", "As", "Ga", "Ga", "Sb", "Ga", "Sb", "Ga", "Sb", "As", "Ga", "As", "Ga", "As", "Ga", "Ga", "Sb", "Ga", "Sb", "Ga", "Sb", "As", "As", "Li", "As", "Ga", "Ga", "Ga", "Li", "Ga", "Li", "Ga", "Li", "Li", "Li", "Sb", "Li", "Sb", "Sb", "As", "Li", "Li", "Li", "Ga", "Li", "Li", "Li", "Li", "Li", "Li", "Li", "Ga", "As", "As", "As", "Li", "Li", "Li", "Li", "Li", "Li", "Li", "Li", "Li", "Li", "Li", "Li", "Li", "Li", "Li", "Li"], "cartesian_positions_angstrom": [[0.58, 5.312, -17.394], [-3.568, 3.675, -16.921], [-8.342, 6.956, -16.213], [-3.598, 8.204, -16.876], [-1.66, 5.463, -16.119], [-4.202, 5.769, -15.294], [0.633, 3.679, -15.519], [-1.177, 8.461, -15.247], [-0.56, 2.01, -13.789], [-4.671, 10.823, -14.538], [-6.482, 7.098, -14.354], [-2.097, 10.439, -13.614], [-3.32, 3.82, -13.862], [0.314, 5.98, -13.337], [-2.272, 6.498, -13.633], [1.72, 3.698, -13.252], [-1.43, 8.459, -12.298], [-4.12, 8.566, -13.006], [-3.824, 11.381, -11.742], [-4.24, 5.627, -11.905], [1.653, 7.904, -11.866], [-0.179, 3.378, -11.511], [-6.267, 7.542, -11.526], [1.936, 5.277, -10.982], [-0.574, 6.814, -10.333], [-1.917, 9.24, -9.837], [-4.239, 10.376, -9.447], [-4.091, 4.759, -9.396], [-0.01, 4.522, -9.281], [-4.004, 7.492, -9.646], [-2.172, 3.188, -9.459], [-6.345, 8.981, -9.246], [-4.203, 11.647, -7.338], [-0.006, 5.87, -7.209], [-2.036, 7.524, -7.445], [-4.084, 5.846, -7.218], [2.105, 7.42, -7.374], [-6.273, 7.315, -7.249], [-4.176, 4.429, -5.22], [-2.088, 8.96, -5.22], [-4.176, 10.334, -5.22], [2.088, 3.055, -5.22], [0.0, 4.429, -5.22], [-2.088, 3.055, -5.22], [-4.176, 5.803, -3.132], [-2.088, 7.381, -3.132], [-4.176, 11.708, -3.132], [-6.264, 7.381, -3.132], [0.0, 5.803, -3.132], [2.088, 7.381, -3.132], [-4.176, 4.429, -1.044], [-2.088, 8.96, -1.044], [-4.176, 10.334, -1.044], [2.088, 3.055, -1.044], [0.0, 4.429, -1.044], [-2.088, 3.055, -1.044], [-4.176, 5.803, 1.044], [-2.088, 7.381, 1.044], [-4.176, 11.708, 1.044], [-6.264, 7.381, 1.044], [0.0, 5.803, 1.044], [2.088, 7.381, 1.044], [-4.176, 4.429, 3.132], [-2.088, 8.96, 3.132], [-4.176, 10.334, 3.132], [2.088, 3.055, 3.132], [0.0, 4.429, 3.132], [-2.088, 3.055, 3.132], [-4.176, 5.803, 5.22], [-2.088, 7.381, 5.22], [-4.176, 11.708, 5.22], [-6.264, 7.381, 5.22], [0.0, 5.803, 5.22], [2.088, 7.381, 5.22], [0.115, 4.162, 7.146], [-4.086, 4.655, 7.34], [0.022, 1.543, 7.338], [-4.194, 10.488, 7.445], [-2.254, 3.02, 7.453], [-1.64, 5.736, 7.983], [-1.989, 9.01, 7.404], [0.896, 5.442, 9.236], [-5.912, 8.607, 7.756], [-6.209, 5.714, 8.435], [-1.134, 7.647, 9.441], [3.563, 5.838, 9.971], [-3.75, 4.892, 9.996], [-1.135, 4.908, 11.677], [-2.607, 2.222, 10.044], [-3.371, 9.108, 9.816], [1.838, 3.925, 11.435], [-6.482, 5.24, 11.342], [-2.724, 6.923, 11.273], [-1.039, 8.774, 12.052], [-5.601, 7.555, 10.318], [0.014, 2.667, 13.176], [-4.642, 11.391, 12.716], [1.135, 5.83, 13.336], [-4.212, 5.465, 13.099], [-4.277, 8.425, 12.514], [-2.486, 2.939, 13.797], [-5.894, 9.599, 14.252], [-1.906, 6.986, 13.827], [-6.528, 6.721, 13.642], [3.533, 6.161, 15.024], [-0.535, 9.06, 14.812], [-0.774, 4.78, 14.649], [-4.483, 7.617, 15.054], [-4.256, 9.971, 16.666], [-2.928, 9.781, 14.354], [0.521, 6.885, 15.821], [1.18, 4.492, 16.512], [-6.984, 7.397, 16.15], [-5.346, 5.369, 15.975], [-3.021, 4.979, 15.642], [-0.951, 2.67, 16.028], [-2.662, 8.079, 19.322], [-2.289, 7.559, 16.426], [-1.042, 5.011, 17.708], [2.984, 2.154, 18.181], [-6.441, 5.276, 18.478], [0.06, 9.044, 17.385], [-1.133, 0.546, 17.802], [1.433, 4.6, 19.359]]}}, {"contact_face": "(110)", "contact_strains_percent": [2.9, -6.5], "area_angstrom2": 74.0, "formula": "As19Ga34Li54Sb23", "electron_barrier_eV": -0.47, "hole_barrier_eV": 0.88, "interface_energy_J_per_m2": -2.67, "rough_electron_barriers_at_the_semiconductors_upper_and_lower_faces_from_the_field_in_its_middle_eV": [0.03, -0.96], "depth_of_the_deepest_atom_whose_bonding_differs_from_the_bulks_angstrom": 6.3, "k_mesh": [4, 2, 1], "largest_force_eV_per_angstrom": 0.101, "relaxation_settled": true, "thickest_mixed_layer_angstrom": 8.4, "contact_atoms": 54, "contact_atoms_over_3.6_angstrom_from_the_semiconductors": 2, "structure_from_the_learned_potential": {"lattice_angstrom": [[0.0, 5.905, 0.0], [-12.527, 0.0, 0.0], [-6.125, -2.808, 38.848]], "species": ["Sb", "Sb", "Li", "Li", "Li", "Li", "Li", "Li", "Li", "Sb", "Li", "Li", "Li", "Li", "Sb", "Sb", "Li", "Li", "Li", "Li", "Li", "Li", "Ga", "As", "Ga", "As", "Ga", "As", "Ga", "Ga", "Ga", "Sb", "Li", "Sb", "Sb", "As", "Ga", "As", "Ga", "As", "Ga", "Ga", "Sb", "Ga", "Sb", "Ga", "Sb", "As", "Ga", "As", "Ga", "As", "Ga", "Ga", "Sb", "Ga", "Sb", "Ga", "Sb", "As", "Ga", "As", "Ga", "As", "Ga", "Ga", "Sb", "Ga", "Sb", "Ga", "Sb", "As", "As", "As", "Ga", "Ga", "Ga", "Ga", "Ga", "Ga", "Sb", "Sb", "Sb", "Li", "Li", "Ga", "Li", "As", "Li", "As", "Li", "Li", "Ga", "As", "Li", "Ga", "Li", "Sb", "Li", "Li", "Li", "Sb", "Li", "Li", "Li", "Li", "Li", "Li", "Sb", "Li", "Ga", "As", "Li", "Li", "Li", "Li", "Li", "Li", "Li", "Li", "Li", "Li", "Li", "Li", "Li", "Li", "Li", "Li", "Li", "Li"], "cartesian_positions_angstrom": [[-12.29, 1.784, -15.834], [-8.111, 5.185, -15.094], [-2.384, 0.893, -15.522], [-3.534, 3.711, -15.394], [-0.631, 4.451, -15.203], [-10.143, 3.194, -14.621], [-10.546, 6.226, -14.275], [-6.398, 3.158, -14.453], [-5.204, 0.388, -14.445], [-2.632, 5.192, -13.332], [-0.564, 1.177, -13.206], [-8.221, 0.991, -13.01], [-3.327, 2.42, -12.421], [-8.186, 3.828, -12.226], [-6.014, 2.002, -11.969], [-10.652, 2.138, -11.985], [-0.571, 3.872, -11.896], [-5.048, 5.096, -11.731], [-10.553, 5.357, -11.051], [-2.425, 6.006, -10.643], [-8.173, 1.244, -10.155], [-12.449, 1.369, -9.783], [-2.199, 2.904, -9.856], [-8.356, 4.583, -9.501], [-6.198, 3.209, -9.597], [-0.023, 4.549, -9.438], [-10.408, 3.176, -9.448], [-4.134, 4.572, -9.368], [-8.393, 5.749, -7.304], [-4.154, 5.902, -7.281], [-12.51, 5.733, -7.27], [-6.347, 1.509, -7.433], [-4.144, 3.065, -7.386], [-10.443, 1.494, -7.373], [-1.99, 1.51, -7.41], [-8.351, 4.429, -5.22], [-10.439, 3.055, -5.22], [-4.176, 4.429, -5.22], [-6.264, 3.055, -5.22], [-12.527, 4.429, -5.22], [-2.088, 3.055, -5.22], [-8.351, 5.803, -3.132], [-10.439, 1.476, -3.132], [-4.176, 5.803, -3.132], [-6.264, 1.476, -3.132], [-12.527, 5.803, -3.132], [-2.088, 1.476, -3.132], [-8.351, 4.429, -1.044], [-10.439, 3.055, -1.044], [-4.176, 4.429, -1.044], [-6.264, 3.055, -1.044], [-12.527, 4.429, -1.044], [-2.088, 3.055, -1.044], [-8.351, 5.803, 1.044], [-10.439, 1.476, 1.044], [-4.176, 5.803, 1.044], [-6.264, 1.476, 1.044], [-12.527, 5.803, 1.044], [-2.088, 1.476, 1.044], [-8.351, 4.429, 3.132], [-10.439, 3.055, 3.132], [-4.176, 4.429, 3.132], [-6.264, 3.055, 3.132], [-12.527, 4.429, 3.132], [-2.088, 3.055, 3.132], [-8.351, 5.803, 5.22], [-10.439, 1.476, 5.22], [-4.176, 5.803, 5.22], [-6.264, 1.476, 5.22], [-12.527, 5.803, 5.22], [-2.088, 1.476, 5.22], [-4.166, 4.408, 7.225], [-8.346, 4.402, 7.288], [-0.033, 4.497, 7.361], [-10.501, 3.03, 7.261], [-2.082, 3.063, 7.328], [-6.235, 2.994, 7.391], [-3.994, 5.793, 9.218], [-8.213, 5.906, 9.279], [-0.208, 5.98, 9.479], [-10.472, 1.556, 9.446], [-2.178, 1.775, 9.62], [-6.083, 1.492, 9.623], [-10.442, 4.5, 9.4], [-10.813, 3.247, 11.691], [-2.998, 4.728, 11.266], [-5.994, 4.236, 11.437], [-8.644, 4.607, 11.356], [-8.383, 2.049, 11.281], [-0.503, 4.787, 11.713], [-10.723, 6.013, 11.903], [-3.392, 1.836, 12.222], [-6.101, 1.558, 12.658], [-4.457, 5.633, 13.204], [-0.474, 1.768, 12.347], [-8.162, 6.109, 13.356], [-7.952, 3.334, 13.738], [-10.398, 1.788, 13.919], [-4.787, 3.359, 14.08], [-11.726, 4.195, 14.472], [-1.984, 5.575, 14.009], [-1.879, 2.622, 14.727], [-6.407, 5.496, 15.161], [-4.14, 1.114, 15.474], [-9.287, 5.904, 15.686], [-12.092, 1.126, 16.036], [-9.43, 2.979, 16.145], [-0.9, 4.168, 16.827], [-6.456, 2.886, 16.39], [-3.618, 3.944, 16.48], [-2.068, 1.286, 17.208], [-10.958, 4.802, 17.195], [-0.188, 5.998, 18.872], [-11.682, 3.105, 18.892], [-9.998, 0.604, 18.739], [-2.944, 5.505, 19.011], [-2.011, 2.69, 19.416], [-5.781, 4.837, 18.274], [-4.549, 1.974, 18.35], [-8.618, 4.145, 18.373], [-7.278, 1.51, 18.571], [-0.825, 4.248, 21.858], [-12.13, 1.688, 21.689], [-10.688, 5.037, 21.238], [-3.698, 3.605, 21.755], [-2.281, 0.814, 21.617], [-6.446, 3.27, 20.831], [-5.086, 6.399, 20.916], [-9.357, 2.396, 20.872], [-7.768, 5.786, 21.023]]}, "structure_relaxed_in_r2scan": {"lattice_angstrom": [[0.0, 5.905, 0.0], [-12.527, 0.0, 0.0], [-6.062, -2.73, 38.845]], "species": ["Sb", "Sb", "Li", "Li", "Li", "Li", "Li", "Li", "Li", "Sb", "Li", "Li", "Li", "Li", "Sb", "Sb", "Li", "Li", "Li", "Li", "Li", "Li", "Ga", "As", "Ga", "As", "Ga", "As", "Ga", "Ga", "Ga", "Sb", "Li", "Sb", "Sb", "As", "Ga", "As", "Ga", "As", "Ga", "Ga", "Sb", "Ga", "Sb", "Ga", "Sb", "As", "Ga", "As", "Ga", "As", "Ga", "Ga", "Sb", "Ga", "Sb", "Ga", "Sb", "As", "Ga", "As", "Ga", "As", "Ga", "Ga", "Sb", "Ga", "Sb", "Ga", "Sb", "As", "As", "As", "Ga", "Ga", "Ga", "Ga", "Ga", "Ga", "Sb", "Sb", "Sb", "Li", "Li", "Ga", "Li", "As", "Li", "As", "Li", "Li", "Ga", "As", "Li", "Ga", "Li", "Sb", "Li", "Li", "Li", "Sb", "Li", "Li", "Li", "Li", "Li", "Li", "Sb", "Li", "Ga", "As", "Li", "Li", "Li", "Li", "Li", "Li", "Li", "Li", "Li", "Li", "Li", "Li", "Li", "Li", "Li", "Li", "Li", "Li"], "cartesian_positions_angstrom": [[-12.305, 1.79, -15.771], [-8.18, 5.101, -15.026], [-2.411, 0.823, -15.61], [-3.476, 3.753, -15.433], [-0.633, 4.512, -15.332], [-10.282, 3.242, -14.551], [-10.559, 6.229, -14.255], [-6.305, 3.19, -14.502], [-5.173, 0.388, -14.574], [-2.632, 5.203, -13.288], [-0.534, 1.112, -13.207], [-8.206, 1.04, -13.083], [-3.336, 2.424, -12.491], [-8.195, 3.836, -12.3], [-5.999, 2.028, -11.981], [-10.618, 2.085, -11.933], [-0.537, 3.87, -11.976], [-5.044, 5.139, -11.749], [-10.556, 5.344, -11.057], [-2.446, 6.026, -10.648], [-8.162, 1.228, -10.227], [-12.464, 1.405, -9.815], [-2.202, 2.94, -9.874], [-8.352, 4.593, -9.503], [-6.216, 3.205, -9.598], [-0.05, 4.559, -9.454], [-10.406, 3.19, -9.442], [-4.132, 4.564, -9.362], [-8.4, 5.737, -7.315], [-4.156, 5.899, -7.283], [-12.508, 5.725, -7.292], [-6.346, 1.503, -7.416], [-4.152, 3.069, -7.399], [-10.443, 1.496, -7.362], [-1.99, 1.519, -7.406], [-8.351, 4.429, -5.22], [-10.439, 3.055, -5.22], [-4.176, 4.429, -5.22], [-6.264, 3.055, -5.22], [-12.527, 4.429, -5.22], [-2.088, 3.055, -5.22], [-8.351, 5.803, -3.132], [-10.439, 1.476, -3.132], [-4.176, 5.803, -3.132], [-6.264, 1.476, -3.132], [-12.527, 5.803, -3.132], [-2.088, 1.476, -3.132], [-8.351, 4.429, -1.044], [-10.439, 3.055, -1.044], [-4.176, 4.429, -1.044], [-6.264, 3.055, -1.044], [-12.527, 4.429, -1.044], [-2.088, 3.055, -1.044], [-8.351, 5.803, 1.044], [-10.439, 1.476, 1.044], [-4.176, 5.803, 1.044], [-6.264, 1.476, 1.044], [-12.527, 5.803, 1.044], [-2.088, 1.476, 1.044], [-8.351, 4.429, 3.132], [-10.439, 3.055, 3.132], [-4.176, 4.429, 3.132], [-6.264, 3.055, 3.132], [-12.527, 4.429, 3.132], [-2.088, 3.055, 3.132], [-8.351, 5.803, 5.22], [-10.439, 1.476, 5.22], [-4.176, 5.803, 5.22], [-6.264, 1.476, 5.22], [-12.527, 5.803, 5.22], [-2.088, 1.476, 5.22], [-4.172, 4.42, 7.233], [-8.356, 4.396, 7.268], [-0.039, 4.496, 7.33], [-10.51, 3.034, 7.261], [-2.096, 3.062, 7.346], [-6.232, 3.004, 7.399], [-4.007, 5.772, 9.284], [-8.23, 5.911, 9.258], [-0.236, 5.966, 9.474], [-10.494, 1.551, 9.437], [-2.187, 1.772, 9.62], [-6.102, 1.494, 9.611], [-10.472, 4.506, 9.408], [-10.815, 3.26, 11.707], [-3.083, 4.645, 11.354], [-5.942, 4.242, 11.483], [-8.63, 4.607, 11.336], [-8.402, 2.035, 11.288], [-0.524, 4.785, 11.682], [-10.727, 6.002, 11.914], [-3.368, 1.858, 12.24], [-6.061, 1.636, 12.575], [-4.467, 5.724, 13.232], [-0.463, 1.792, 12.401], [-8.101, 6.11, 13.307], [-7.938, 3.321, 13.735], [-10.365, 1.789, 13.898], [-4.735, 3.383, 13.997], [-11.767, 4.113, 14.504], [-1.999, 5.589, 13.969], [-1.904, 2.643, 14.684], [-6.388, 5.489, 15.142], [-4.155, 1.191, 15.519], [-9.297, 5.88, 15.62], [-12.111, 1.11, 16.046], [-9.411, 2.985, 16.137], [-0.88, 4.121, 16.845], [-6.458, 2.896, 16.362], [-3.622, 3.906, 16.479], [-2.094, 1.384, 17.269], [-10.956, 4.774, 17.156], [-0.193, 5.998, 18.859], [-11.628, 3.134, 18.936], [-10.022, 0.549, 18.742], [-2.951, 5.523, 18.978], [-1.986, 2.754, 19.448], [-5.82, 4.794, 18.294], [-4.543, 2.017, 18.386], [-8.643, 4.14, 18.416], [-7.255, 1.54, 18.623], [-0.755, 4.217, 21.875], [-12.057, 1.674, 21.667], [-10.618, 5.036, 21.273], [-3.707, 3.649, 21.749], [-2.263, 0.831, 21.635], [-6.504, 3.368, 20.842], [-5.077, 6.384, 20.869], [-9.362, 2.41, 20.846], [-7.763, 5.862, 21.015]]}}], "notes_on_the_results": {"notes": ["in cells 1, 2 and 3 the two interfaces together are rich in the semiconductor's anions, as the search could choose among a face's endings and add atoms; a real contact with fewer to draw on could have another barrier", "in cells 1 and 2 none of the contact's atoms is clear of the semiconductor's, so the Fermi level is the reacted layer's, which needn't be a metal", "at electron barriers under 0.19 eV the Fermi level is inside r²SCAN's own conduction band, whose electrons may hold the barrier up", "in all of its cells the two crystals have mixed, so the interface isn't abrupt: the barrier there is that of the mixed layer found, and not of the contact's own crystal and face, and the interface energy includes the heat of that reaction, as far as this thin cell and short search let it go", "the search could add or remove atoms at the chemical potentials given, as if from a reservoir, and the interface energy includes what that gained; had the two crystals been their only source, with pure elements left over or the alloy's proportions shifted, the same cells would give −2.67 J/m², or less if those elements reacted in turn", "in cells 1 and 2 the thin contact has sheared, changed its structure or lost its order, as most atoms in its middle have left its crystal's sites, and the interface energy includes what that gained"]}, "run_times": ["structure search with the learned potential PET-MAD, 4 runs (92 to 130 atoms): 466 to 664 s each on 16 vCPUs (AMD EPYC, Intel Xeon).", "r²SCAN relaxation in our DFT code, 3 runs (92 to 130 atoms): 102 to 730 s each on 16 vCPUs (AMD EPYC, Intel Xeon).", "r²SCAN single point in our DFT code (92 atoms): 310 s on 16 vCPUs (AMD EPYC).", "r²SCAN single point in our DFT code, 2 runs (124 to 130 atoms): 83 to 166 s each on 16 vCPUs (AMD EPYC)."]}